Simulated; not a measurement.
{"formula": "TaPd9Al2", "space_group": "P4/mmm", "property": "optical response and colour of a metal", "method": {"name": "r²SCAN", "program": "dft", "known_error": "In our tests on 21 metals, its reflectance near 633 nm missed the measured one by 4 percentage points in the median, but by 19 to 28 in copper, TiN and AuAl₂, and in an earlier test by 38 in VN."}, "notes": ["The spectrum is that of independent particles, without local fields or spin–orbit coupling. The free electrons' damping isn't calculated, but taken as 0.1 eV. The transitions between bands are smeared by 0.1 eV, and their lifetimes, which would smooth peaks and dips, are left out.", "A reflectance is a flat surface's at normal incidence, and the colour is that of its mirror reflection in daylight. They and ε are means over polarisations. The film is free-standing and has that mean ε, and the sunlight is AM1.5G. The sphere is far smaller than the wavelength, and a value for a range is a mean over photon energy.", "The lowest plasmon is taken as the first energy at which ε₁ rises through zero with an ε₂ under 2, or under 5 if that zero is sharp."], "values": {"unscreened_plasma_energy_of_free_electrons_eV": 3.17, "least_unscreened_plasma_energy_over_polarisations_eV": 2.73, "polarisation_of_plasmon_and_onset": "across c", "lowest_plasmon_eV": null, "interband_onset_eV": null, "reflectance_percent": {"450 nm": 62, "550 nm": 66, "633 nm": 62, "650 nm": 62}, "permittivity_at_633_nm": {"ε1": 2.9, "ε2": 37}, "interband_ε2": {"0.5 eV": 29, "0.75 eV": 27, "1 eV": 29, "1.25 eV": 33, "1.5 eV": 40, "2 eV": 37, "3 eV": 15, "5 eV": 6.3}, "colour_CIELAB": {"L*": 84, "a*": -3, "b*": 3, "C*": 5}, "sunlight_absorbed_by_an_opaque_piece_percent": 40, "daylight_through_a_10_nm_film_percent": 12, "width_of_hyperbolic_range_eV": 0.0, "absorption_of_a_small_sphere_in_water_um2_per_um3": {"400 to 700 nm": 11, "700 to 1350 nm": 2.7}, "mean_interband_ε2_from_800_to_2500_nm": 31}, "structure": {"cell": {"a": 3.898, "c": 11.655}, "sites": [["Ta", "1a", 0, 0, 0], ["Pd", "1c", 0.5, 0.5, 0], ["Pd", "2e", 0, 0.5, 0.5], ["Pd", "2h", 0.5, 0.5, 0.333], ["Pd", "4i", 0, 0.5, 0.1658], ["Al", "2g", 0, 0, 0.3417]], "relaxed_in": "r²SCAN", "starting_structure": "a calculated one from the Alexandria database"}, "ground_state": {"method": "r²SCAN", "program": "dft", "energy_above_hull_meV_per_atom": 8, "magnetic_order": "none"}, "notes_on_the_results": {"notes": ["The free electrons' plasma energy is 3.17 eV (3.4 across c and 2.7 along c). The plasmon is given for light polarised across c, where the crystal conducts best. That polarisation's ε₁ first rises through zero at 0.57 eV, but with an ε₂ of 37 that is too damped to count as a plasmon. That polarisation has no plasmon up to 24 eV.", "Up to 8 eV, the mean ε₂ of the transitions between bands has a local peak of 46 at 1.6 eV. For light polarised across c, the ε₂ of the transitions between bands is already over 1 at 0.3 eV, the lowest energy that is looked at, so no onset is given.", "The absorption of a small sphere of it in water has no strong, clear peak between 0.5 and 5 eV, but rises to 84 μm² per μm³ by 5 eV. The sphere's plasmon needs ε₁ near −3.5 and a small ε₂.", "From 0.41 eV to 0.56 eV, ε₁ is negative for one polarisation and positive for another. But to count as hyperbolic it has to be larger in size than ε₂ in both, and no such range is 0.05 eV wide. Within that stretch it comes nearest at 0.45 eV, where ε is −13 + 46i across c and 8.7 + 29i along c."]}, "run_times": {"this_property": ["r²SCAN single point with independent-particle optics (12 atoms, 324 k-points, 162-point k-mesh for the optics, 197 bands, k·p interpolation between the k-points): 2.6 min on 4 vCPUs (AMD EPYC)."]}}